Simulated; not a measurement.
{"formula": "Ag2NbO2(PO4)", "space_group": "C2/m", "property": "orbital make-up of the electronic states", "method": {"name": "r²SCAN, with Löwdin's projections of the states", "program": "our DFT code", "known_error": "In our tests on 61 crystals, our DFT code and VASP agreed within 0.05 eV on a centre and 1 point on a share nine times in ten, but another choice of orbitals often changes a share by 10 to 60% of itself, and typically moves a centre by 0.1 eV, or by 0.3 for an early metal's d and 0.7 for a metal's p."}, "notes": ["Our DFT code projects the states on free atoms' orbitals, made orthogonal by Löwdin's method, and our own script averages over energy, so counts and shares are approximate.", "A shell's centre is the mean energy of the middle 80% of its filled states, over all its element's atoms, and its marks are the means around their 10% and 90% points. Its count includes its share of the bonds, so a formally empty shell has one too.", "What a shell has below the lowest energy that is counted, as in the 2s bands of N, O and F, is left out, so its count can be short.", "Energies are from the valence-band top, and states are counted down to −12 eV. A shell may have gaps between its marks, so its centre is a mean and needn't be a level. Weight in a distant band can pull a mark far out, and the centre too.", "The shares of the highest filled and the lowest empty state are means over any states that are degenerate with them. Those within 0.3 eV can differ, since a flatter band nearby can outweigh that state.", "The rest of the states lies in shells that aren't named, such as most elements' outer s, or in no orbital, as between the atoms. At the lowest empty state it is so large that the named shells are a poor description. Most metals' empty p shells aren't projected on, so their neighbours' counts and shares take in part of that weight.", "The remaining notes are on the crystal's structure and ground state.", "r²SCAN puts Cu's and Ag's filled d levels too high, so such a compound's gap is typically 0.8 to 1.5 eV too narrow, and can close."], "structure": {"cell": {"a": 12.91, "b": 6.504, "c": 6.356, "beta": 87.28}, "sites": [["Ag", "8j", 0.1365, 0.2451, 0.1145], ["Nb", "4i", 0.387, 0, 0.408], ["P", "4i", 0.1512, 0, 0.6567], ["O", "4i", 0.0993, 0, 0.8761], ["O", "4i", 0.2709, 0, 0.6669], ["O", "4i", 0.3067, 0, 0.1871], ["O", "4i", 0.4782, 0, 0.705], ["O", "8j", 0.119, 0.1912, 0.5318]], "relaxed_in": "r²SCAN", "starting_structure": "a calculated one from the Open Quantum Materials Database"}, "values": {"filled_shells": {"Ag 4d": {"electrons_per_atom": 9.9, "centre_eV": -1.3, "lower_mark_eV": -3.0, "upper_mark_eV": -0.4}, "Nb 4d": {"electrons_per_atom": 2.6, "centre_eV": -4.35, "lower_mark_eV": -7.0, "upper_mark_eV": -1.6}, "P 3p": {"electrons_per_atom": 1.0, "centre_eV": -6.17, "lower_mark_eV": -7.1, "upper_mark_eV": -3.1}, "O 2p": {"electrons_per_atom": 4.9, "centre_eV": -3.58, "lower_mark_eV": -6.8, "upper_mark_eV": -1.1}}, "shares_within_0.3_eV_of_the_valence_band_top_percent": {"Ag 4d": 61, "O 2p": 34, "Nb 4d": 1, "the rest": 3}, "shares_within_0.3_eV_of_the_conduction_band_bottom_percent": {"Nb 4d": 57, "O 2p": 12, "Ag 4d": 2, "P 3p": 1, "the rest": 29}, "shares_of_the_highest_filled_state_percent": {"Ag 4d": 61, "O 2p": 37, "the rest": 2}, "shares_of_the_lowest_empty_state_percent": {"O 2p": 6, "Ag 4d": 4, "Nb 4d": 2, "the rest": 88}}, "ground_state": {"method": "r²SCAN", "program": "our DFT code", "energy_above_hull_meV_per_atom": 26, "magnetic_order": "none"}, "run_times": {"this_property": ["Our DFT code, r²SCAN single point with density of states (20 atoms, 100 k-points, 900-point k-mesh for the density of states): 42 s on 16 vCPUs (AMD EPYC)."]}}